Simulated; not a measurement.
{"formula": "Mg3MoN4", "space_group": "Pmn2_1", "property": "vacancy", "of": {"defect": "Mg vacancy", "site": ["Mg", "2a", 0, 0.1612, 0], "charge": 0}, "method": {"name": "r²SCAN supercell, relaxed in a fixed cell", "program": "dft", "known_error": "In 25 pure metals the vacancy's energy was 0.3 eV from the measured one on average and up to 1.1 eV off, and five vacancies other than O's in compounds with a gap were 0.2 to 1.1 eV too low; no alloy or metallic compound was checked, and of magnetic compounds only two oxides, whose O vacancies were 0.3 and 0.9 eV too high."}, "notes": ["It is in a supercell of 64 atoms that repeats every 10.3 Å.", "In the compound the chemical potential of Mg is at most its element's, and wherever it is lower, the vacancy costs less by as much.", "Only the neutral defect was calculated, though in a crystal with a gap a charged one may cost less.", "An element's sites are numbered in the order in which the structure lists them.", "The remaining notes are on the crystal's structure and ground state.", "The gap in r²SCAN is typically 20 to 30% too narrow, by our tests."], "caution": "Some of these results are doubtful; see the notes after them.", "values": {"formation_energy_with_its_atom_put_in_its_element_eV": 6.98, "the_same_with_no_atom_moved_eV": 7.5, "element_as": "hcp Mg (space group P6_3/mmc)", "change_of_net_moment_muB": 2.0}, "structure": {"cell": {"a": 6.726, "b": 5.816, "c": 5.229}, "sites": [["Mg", "2a", 0, 0.1612, 0], ["Mg", "4b", 0.2476, 0.3309, 0.4993], ["Mo", "2a", 0, 0.8293, 0.4906], ["N", "2a", 0, 0.1351, 0.5969], ["N", "2a", 0, 0.8266, 0.1381], ["N", "4b", 0.2305, 0.6774, 0.5976]], "relaxed_in": "r²SCAN", "starting_structure": "a calculated one from the Materials Project"}, "ground_state": {"method": "r²SCAN", "program": "dft", "energy_above_hull_meV_per_atom": 0, "magnetic_order": "none"}, "notes_on_the_results": {"notes": ["Of the sites that DFT relaxed, the cheapest is Mg1.", "Relaxing moves the nearest atoms: 4 N by 0.10 to 0.26 Å outwards.", "The crystal's gap in r²SCAN is 3.45 eV, and the vacancy leaves 2.0 empty states in it, about 0.6 eV above the valence band. Its filled levels lie up to about 0.3 eV above the valence band.", "Many real oxides, nitrides and halides trap a hole on one or two anions beside a cation's vacancy, and a functional without exact exchange tends to spread it. So such a vacancy's empty levels may lie much deeper in the gap, and nothing here shows that it is a shallow acceptor.", "A learned potential (PET-OMat) gave DFT its first guesses, and found no other low minimum by pushing the atoms around this vacancy. Eight further starting structures for DFT had a new bond between two of the vacancy's anions. Those gave no clearly lower form. Also relaxed: Mg2 from its first guess, 0.07 eV higher (its largest move is N's 0.23 Å); Mg2 from a starting structure with bonded anions, 0.97 eV higher (its largest move is N's 1.16 Å, its shortest new contact is N–N at 1.45 Å and its highest filled level lies about 0.9 eV above the valence band); Mg1 from a starting structure with bonded anions, 0.97 eV higher (its largest move is N's 1.11 Å, its shortest new contact is N–N at 1.45 Å and its highest filled level lies about 1.0 eV above the valence band); Mg2 from a starting structure with bonded anions, 1.35 eV higher; Mg1 from a starting structure with bonded anions, 1.37 eV higher; Mg2 from a starting structure with bonded anions, 1.46 eV higher; Mg1 from a starting structure with bonded anions, 1.51 eV higher.", "The remaining notes are on the crystal's structure and ground state.", "Learned potentials relaxed some other structures of this formula and put them higher, and DFT didn't calculate them, so one may still be lower."]}, "run_times": {"this_property": ["The learned potential PET-OMat, relaxations of a supercell with a vacancy (63 atoms, 2 defect positions): 55 s on 16 vCPUs (AMD EPYC).", "r²SCAN relaxation in a fixed cell, 14 runs (2×2×2 k-mesh): from 14 s (63 atoms, 5 steps) to 2.0 min (63 atoms, spin-polarised, 14 steps) on 16 vCPUs, summing to 11 min.", "r²SCAN single point, 32 runs (63 atoms, spin-polarised): from 17 s (2×2×2 k-mesh) to 2.1 min (3×3×3 k-mesh) on 16 vCPUs, summing to 19 min.", "r²SCAN single point, 2 runs (16 atoms): 4 s (32 k-points) and 9 s (108 k-points) on 4 vCPUs (Intel Xeon 6975P-C).", "Together these used 8.4 vCPU-hours.", "Its runs, timed or not, include those on the perfect crystal, but not any shared ones behind its element's energy."]}}